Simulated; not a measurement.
{"formula": "Ti4Ru5Ga", "space_group": "P4/mmm", "property": "Mössbauer parameters", "of": {"nucleus": "99Ru"}, "method": {"name": "r²SCAN", "program": "dft", "known_error": "In our tests its isomer shifts missed 11 measured ones by 0.06 mm/s on average, of a range of 1.9."}, "notes": ["The parameters are for atoms at rest. Velocities are for the γ ray of 89.4 keV. The coupling is eQVzz, for the excited level's tabulated quadrupole moment Q of +231 mb (Stone, IAEA, INDC(NDS)-0833, 2021). A site's number counts its element's sites in the structure's order.", "The isomer shift is against Ru metal, from the density at the nucleus by a straight line that is fitted to the measured shifts of 11 sites. Four of those are complex ions, which we calculated in salts of our own choice. We haven't compared this nucleus's calculated couplings with measured ones."], "values": {"sites": {"Ru1": {"isomer_shift_mm_per_s": 0.02, "quadrupole_coupling_mm_per_s": -0.09, "Vzz_1e21_V_per_m2": -1.12, "asymmetry": 0, "Vzz_axis": "along c"}, "Ru2": {"isomer_shift_mm_per_s": 0.03, "quadrupole_coupling_mm_per_s": -0.03, "Vzz_1e21_V_per_m2": -0.35, "asymmetry": 0, "Vzz_axis": "along c"}, "Ru3": {"isomer_shift_mm_per_s": -0.29, "quadrupole_coupling_mm_per_s": -0.48, "Vzz_1e21_V_per_m2": -6.15, "asymmetry": 0, "Vzz_axis": "along c"}}, "mean_isomer_shift_mm_per_s": -0.1}, "structure": {"cell": {"a": 3.064, "c": 15.16}, "sites": [["Ti", "2g", 0, 0, 0.1022], ["Ti", "2g", 0, 0, 0.3064], ["Ru", "1c", 0.5, 0.5, 0], ["Ru", "2h", 0.5, 0.5, 0.2009], ["Ru", "2h", 0.5, 0.5, 0.4012], ["Ga", "1b", 0, 0, 0.5]], "relaxed_in": "r²SCAN", "starting_structure": "a calculated one from the Open Quantum Materials Database"}, "ground_state": {"method": "r²SCAN", "program": "dft", "energy_above_hull_meV_per_atom": 12, "magnetic_order": "none"}, "notes_on_the_results": {"notes": ["By Löwdin's projections, Ru1's d orbitals hold 7.44 electrons, and dxy + dx²−y² − (dxz + dyz)/2 − dz² is 0.00, with z along the axis of Vzz; Ru2's d orbitals hold 7.42 electrons, and dxy + dx²−y² − (dxz + dyz)/2 − dz² is +0.02, with z along the axis of Vzz; Ru3's d orbitals hold 7.48 electrons, and dxy + dx²−y² − (dxz + dyz)/2 − dz² is −0.08, with z along the axis of Vzz. These counts move charge from anions to cations, so they compare only between sites with like neighbours, and to about 0.03 electron. A positive imbalance makes Vzz more positive, but uneven p orbitals, which aren't counted, often outweigh it."]}, "run_times": {"this_property": ["r²SCAN single point with electric field gradients (10 atoms, 2,888 k-points): 20 s on 16 vCPUs (AMD EPYC).", "r²SCAN single point with electric field gradients (10 atoms, 1,350 k-points): 39 s on 4 vCPUs (AMD EPYC).", "r²SCAN single point (10 atoms, 676 k-points): 31 s on 4 vCPUs (AMD EPYC).", "Together these used 10 vCPU-minutes."]}}